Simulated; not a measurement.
{"formula": "CsCuRu2O8", "space_group": "R-3", "property": "band gap", "method": {"name": "HSE06, without phonons or spin–orbit coupling", "program": "dft", "known_error": "In our tests on 44 magnetic insulators of 3d metals, HSE06 missed the measured gap, mostly an edge of absorption, by 0.7 eV on average, and was usually too wide."}, "notes": ["An atomic sphere holds only a third to three quarters of a 4d or 5d ion's spin.", "Coordinates of k are in the reciprocal axes of the conventional cell.", "The remaining notes are on the crystal's structure and ground state.", "r²SCAN binds monovalent Cu in oxides too weakly against divalent Cu and the metal, by about 0.1 eV for each Cu atom in our test against measurement. So it makes Cu₂O unstable against CuO and Cu, though the real one is stable.", "Without a U, r²SCAN can turn an insulating oxide or halide with moments into a metal.", "r²SCAN can give a metal moments that are too large, or that the real one lacks, and can choose the wrong order."], "caution": "Some of these results are doubtful; see the notes after them.", "values": {"band_gap_eV": 0.43, "gap_type": "direct", "valence_top_at": "zone-boundary point k = (0, 0.5, 1)", "conduction_bottom_at": "zone-boundary point k = (0, 0.5, 1)", "least_direct_gap_eV": 0.43, "sizes_of_the_largest_moments_within_atomic_spheres_μB": {"Cu": 0.8, "Ru": 0.66, "O": 0.13}}, "structure": {"cell": {"a": 5.119, "c": 26.823}, "sites": [["Cs", "3a", 0, 0, 0], ["Cu", "3b", 0, 0, 0.5], ["Ru", "6c", 0, 0, 0.2313], ["O", "6c", 0, 0, 0.2959], ["O", "18f", 0.0022, 0.3572, 0.123]], "relaxed_in": "r²SCAN", "starting_structure": "a calculated one from the Alexandria database"}, "ground_state": {"method": "r²SCAN", "program": "dft", "energy_above_hull_meV_per_atom": 57, "band_gap_eV": 0.0, "magnetic_order": "ferrimagnetic", "kind_of_order_is_decided_in_this_method": false}, "notes_on_the_results": {"notes": ["Both edges belong to the majority spin.", "HSE06 can hold up moments and open a false gap in a compound of a 4d or 5d metal that is really a metal, as many ruthenates and molybdates are.", "The remaining notes are on the crystal's structure and ground state.", "The magnetic order is undecided, since the lowest states are too close to rank with confidence.", "The ground state leaves out spin–orbit coupling, which is strong on Ru, and can change or remove the moments, and with them the order and any gap."]}, "run_times": {"this_property": ["HSE06 single point with band energies, 3 runs (12 atoms, 81 k-points, spin-polarised): from 79 s (bands at 8 k-points) to 86 s (bands at 10 k-points) on 16 vCPUs (Intel Xeon), summing to 4.2 min.", "PBEsol+U single point, 7 runs (12 atoms, 16 k-points, spin-polarised): 3 to 12 s each on 4 vCPUs, summing to 48 s.", "PBEsol+U search for the lowest filling of the orbitals (12 atoms, 16 k-points, spin-polarised, light settings): 12 s on 4 vCPUs (Intel Xeon).", "Together these used 71 vCPU-minutes."]}}